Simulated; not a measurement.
{"formula": "TlSmS2", "space_group": "R-3m", "property": "relaxed structure and formation energy", "method": {"name": "r²SCAN+rVV10", "program": "our DFT code", "known_error": "On compounds with a large volume per atom in our tests, it missed measured formation enthalpies by 0.06 eV per atom and volumes by 1.7% on average. Its competing phases and elements may have used one too. Put on one zero, their energies agreed within 0.13 meV per atom in nine of ten, but about one magnetic run in fifty ended in another state."}, "notes": ["A learned potential took the relaxation's first steps, and DFT finished it. No distortion of lower symmetry was looked for, except any that an order of spins or orbitals brings, so the crystal may be unstable against one.", "The values with spin–orbit coupling rest on a further run, with no atom moved. All the others leave it out. In our tests on six compounds, our DFT code and VASP differed by 0.01 eV per atom on average in the coupling's effect on the formation energy.", "The hull is built from a list of measured and predicted phases of these elements, in the same method. Most of those were relaxed by a learned potential and then loosely by DFT, which in a few left the potential's cell as it was.", "The formation energy is relative to hcp Tl, rhombohedral Sm and orthorhombic S₈.", "Our list of phases has no other structure of this formula, so none was compared.", "Sm is calculated as trivalent, with its 4f electrons held in the core, so their moment and levels are left out. Its PAW file is pslibrary's, regenerated with an added f projector that was set by agreement with VASP.", "Holding 4f in the core leaves false steps in formation energy from one lanthanide to the next. The energy above the hull mostly cancels these steps. A frozen 4f shell overstates the lanthanides' contraction. In our r²SCAN tests against measured cells, insulators' volumes were typically 2% too large with Pr or Nd and 1 to 2% too small with Dy to Tm, against 0.5% too large with Y, La or Lu. Sm's empty 4f level may really lie below the conduction band, and narrow the gap.", "The gap in r²SCAN+rVV10 is typically 20 to 30% too narrow, by our tests.", "Its values with spin–orbit coupling are our DFT code's without it, plus the changes that VASP finds in r²SCAN, since our DFT code can't add it with our PAW files that hold 4f electrons in the core."], "structure": {"cell": {"a": 4.081, "c": 22.326}, "sites": [["Tl", "3a", 0, 0, 0], ["Sm", "3b", 0, 0, 0.5], ["S", "6c", 0, 0, 0.2349]], "relaxed_in": "r²SCAN+rVV10", "before_relaxation": {"source": "a calculated one from the Materials Project", "space_group": "R-3m", "cell": {"a": 4.113, "c": 22.446}, "sites": [["Tl", "3a", 0, 0, 0], ["Sm", "3b", 0, 0, 0.5], ["S", "6c", 0, 0, 0.2342]]}}, "values": {"formation_energy_eV_per_atom": -1.707, "energy_above_hull_meV_per_atom": 0, "band_gap_eV": 1.77, "gap_is_direct": false, "least_direct_gap_eV": 2.59, "density_g_per_cm3": 6.48, "volume_Å3_per_atom": 26.84, "magnetic_order_without_4f_moments": "none", "formation_energy_with_spin_orbit_eV_per_atom": -1.671, "band_gap_with_spin_orbit_eV": 1.76, "least_direct_gap_with_spin_orbit_eV": 2.57, "dimensions_of_bonding": 3, "is_polar": false, "nearest_neighbours_Å": {"Sm–S": 2.81, "Tl–S": 3.22}, "neighbours": {"Tl": "6 S at 3.22 Å [TlS₆ octahedron, angles 79 to 101°]", "Sm": "6 S at 2.81 Å [SmS₆ octahedron, angles 87 to 93°]", "S": "3 Sm at 2.81 Å and 3 Tl at 3.22 Å"}, "lowest_mixture_of_other_formulas": [{"formula": "Tl3SmS3", "space_group": "P2_1/m", "share_of_atoms": 0.583, "formation_energy_eV_per_atom": -1.158, "structure_is_from": "Alexandria"}, {"formula": "Sm2S3", "space_group": "Pnma", "share_of_atoms": 0.417, "formation_energy_eV_per_atom": -2.435, "structure_is_from": "the Materials Project"}], "energy_above_that_mixture_meV_per_atom": -17}, "notes_on_the_results": {"notes": ["Through its 6 S, Tl shares edges with 6 Tl and 6 Sm, and corners with 6 Sm. Through its 6 S, Sm shares edges with 6 Tl and 6 Sm, and corners with 6 Tl.", "The relaxed crystal is itself among the listed phases, one from the Materials Project, and the Materials Project or the COD lists a sample in its space group.", "No moments survive from a start with parallel spins.", "The band gap is indirect, from the zone-boundary point k = (0, 0, 1.5) to the zone-boundary point k = (0, 0.5, 1). The least direct gap lies at the zone-boundary point k = (0.5, 0, 0.5). Here k is in the reciprocal axes of the conventional cell.", "In VASP's r²SCAN, the gap with spin–orbit coupling is 1.81 eV, against 1.82 eV without it."]}, "run_times": {"relaxation_and_ground_state": ["Our DFT code, r²SCAN+rVV10 single point (4 atoms, 100 k-points, spin-polarised): 3 s on 4 vCPUs (AMD EPYC 9R45).", "Our DFT code, r²SCAN+rVV10 relaxation, 2 runs (4 atoms): 5 s (392 k-points, 2 steps) and 7 s (100 k-points, 5 steps) on 4 vCPUs (Intel Xeon 6975P-C).", "Our DFT code, r²SCAN+rVV10 single point with band energies, 2 runs (4 atoms, 100 k-points): 5 s (bands at 68 k-points) and 7 s (bands at 42 k-points) on 4 vCPUs (Intel Xeon)."]}}